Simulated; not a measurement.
{"formula": "Ba4Au9In13", "space_group": "P-6m2", "property": "relaxed structure and formation energy", "method": {"name": "r²SCAN", "program": "our DFT code", "known_error": "On alloys and other crystals with few anions or none in our tests, it missed measured formation enthalpies by 0.05 eV per atom and volumes by 1.5% on average. Its competing phases and elements may have used any of our builds. Put on one zero, their energies agreed within 0.13 meV per atom in nine of ten, but about one magnetic run in fifty ended in another state."}, "notes": ["A learned potential took the relaxation's first steps, and DFT finished it. No distortion of lower symmetry was looked for, except any that an order of spins or orbitals brings, so the crystal may be unstable against one.", "The values with spin–orbit coupling rest on a further run, with no atom moved. All the others leave it out. In our tests on six compounds, our DFT code and VASP differed by 0.01 eV per atom on average in the coupling's effect on the formation energy.", "The hull is built from a list of measured and predicted phases of these elements, in the same method. Most of those were relaxed by a learned potential and then loosely by DFT, which in a few left the potential's cell as it was.", "In our tests the cohesive energies of 22 transition metals missed by 0.4 eV per atom on average, and a compound carries its elements' errors in proportion.", "The states at the Fermi level are averaged over about 0.1 eV.", "A label such as Ba1 counts that element's sites, in the structure's order.", "The formation energy is relative to bcc Ba, fcc Au and tetragonal In.", "Our list of phases has no other structure of this formula, so none was compared."], "values": {"formation_energy_eV_per_atom": -0.583, "energy_above_hull_meV_per_atom": 0, "cohesive_energy_eV_per_atom": 3.28, "band_gap_eV": 0.0, "states_at_fermi_level_per_eV_per_atom": 0.41, "unenhanced_sommerfeld_coefficient_mJ_per_K2_per_mol_of_atoms": 0.96, "density_g_per_cm3": 9.67, "volume_Å3_per_atom": 25.18, "magnetic_order": "none", "formation_energy_with_spin_orbit_eV_per_atom": -0.594, "band_gap_with_spin_orbit_eV": 0.0, "states_at_fermi_level_with_spin_orbit_per_eV_per_atom": 0.4, "dimensions_of_bonding": 3, "is_polar": false, "nearest_neighbours_Å": {"Au–In": 2.74, "Ba–Au": 3.53}, "neighbours": {"Ba1": "6 Au at 3.58 Å and 12 In (6 at 3.74 and 6 at 3.92 Å)", "Ba2": "6 Au (2 at 3.53 and 4 at 3.63 Å) and 10 In at 3.65 to 3.94 Å", "Au1": "5 In (1 at 2.74, 2 at 2.81 and 2 at 2.87 Å) and 4 Ba at 3.63 Å", "Au2": "6 In (2 at 2.86 and 4 at 2.95 Å), 2 Au at 3.21 Å and 2 Ba at 3.53 Å", "Au3": "7 In (1 at 2.84, 2 at 2.85 and 4 at 2.90 Å) and 2 Ba at 3.58 Å", "In1": "3 Au at 2.74 Å and 6 Ba at 3.68 Å", "In2": "4 Au (2 at 2.85 and 2 at 2.87 Å), 4 In at 3.30 Å and 4 Ba (2 at 3.74 and 2 at 3.90 Å) [distorted cuboctahedron]", "In3": "5 Au (1 at 2.84 and 4 at 2.95 Å), 6 In (2 at 3.14 and 4 at 3.40 Å) and 2 Ba at 3.94 Å", "In4": "4 Au (1 at 2.81, 1 at 2.86 and 2 at 2.90 Å), 5 In (1 at 3.06, 2 at 3.30 and 2 at 3.40 Å) and 3 Ba (2 at 3.65 and 1 at 3.92 Å)"}, "lowest_mixture_of_other_formulas": [{"formula": "BaAu3In3", "space_group": "Pmmn", "share_of_atoms": 0.404, "formation_energy_eV_per_atom": -0.584, "structure_is_by_analogy": true}, {"formula": "BaAu3In4", "space_group": "P4/mmm", "share_of_atoms": 0.308, "formation_energy_eV_per_atom": -0.542, "structure_is_from": "Alexandria"}, {"formula": "BaAuIn3", "space_group": "I4mm", "share_of_atoms": 0.288, "formation_energy_eV_per_atom": -0.616, "structure_is_by_analogy": true}], "energy_above_that_mixture_meV_per_atom": -3}, "structure": {"cell": {"a": 12.802, "c": 4.613}, "sites": [["Ba", "1a", 0, 0, 0], ["Ba", "3k", 0.4627, 0.5373, 0.5], ["Au", "3j", 0.2099, 0.7901, 0], ["Au", "3j", 0.5831, 0.4169, 0], ["Au", "3k", 0.8764, 0.1236, 0.5], ["In", "1c", "1/3", "2/3", 0], ["In", "3k", 0.1329, 0.8671, 0.5], ["In", "3k", 0.7484, 0.2516, 0.5], ["In", "6l", 0.3251, 0.0431, 0]], "relaxed_in": "r²SCAN", "before_relaxation": {"source": "a guess, made by putting other elements into another crystal's structure, and relaxing or resizing it with learned potentials", "space_group": "P-6m2", "cell": {"a": 12.814, "c": 4.595}, "sites": [["Ba", "1a", 0, 0, 0], ["Ba", "3k", 0.4622, 0.5378, 0.5], ["Au", "3j", 0.2097, 0.7903, 0], ["Au", "3j", 0.5845, 0.4155, 0], ["Au", "3k", 0.8764, 0.1236, 0.5], ["In", "1c", "1/3", "2/3", 0], ["In", "3k", 0.1335, 0.8665, 0.5], ["In", "3k", 0.7486, 0.2514, 0.5], ["In", "6l", 0.3259, 0.043, 0]]}}, "notes_on_the_results": {"notes": ["The relaxed crystal is itself among the listed phases, one built by analogy with a form of Sr₄Au₉In₁₃.", "No lower state came from starting with parallel spins."]}, "run_times": {"relaxation_and_ground_state": ["The learned potential PET-MAD, first guess at the structure, which DFT may not use (26 atoms): 14 s on 4 vCPUs (AMD EPYC).", "Our DFT code, r²SCAN single point, 2 runs (26 atoms): 85 s (72 k-points, light settings) and 95 s (20 k-points, spin-polarised) on 4 vCPUs (Intel Xeon).", "Our DFT code, r²SCAN single point, 3 runs (26 atoms): from 44 s to 59 s (both of those: 72 k-points, spin-polarised, light settings) on 16 vCPUs (Intel Xeon), summing to 2.5 min.", "Our DFT code, r²SCAN relaxation (26 atoms, 72 k-points, 5 steps): 29 s on 16 vCPUs (Intel Xeon).", "Our DFT code, r²SCAN single point with band energies (26 atoms, 81 k-points, bands at 60 k-points): 85 s on 16 vCPUs (Intel Xeon).", "Our DFT code, r²SCAN single point with density of states (26 atoms, 63 k-points, 504-point k-mesh for the density of states): 38 s on 16 vCPUs (AMD EPYC).", "Our DFT code, r²SCAN+SOC single point with density of states (26 atoms, 63 k-points, 504-point k-mesh for the density of states): 3.5 min on 16 vCPUs (Intel Xeon).", "Together these used 2.5 vCPU-hours."]}}